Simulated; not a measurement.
{"what": "The passage of one Kr atom from the gas through graphene with a 16-atom hole (four rings, fused as in pyrene) whose 10 rim atoms are replaced by O.", "series": ["Gases through graphene with a 16-atom hole (four rings, fused as in pyrene) whose 10 rim atoms are replaced by O (the gas changes)", "Kr through openings in graphene (the opening changes)"], "method": "Plane-wave PAW DFT in VASP 6.6.1, with Gaussian smearing of 0.05 eV, and a correction of the energy for the cell's dipole. Structures, and every value that names no other method, are from r²SCAN+rVV10 on a shifted 2×2 k-mesh, at its own lattice constant. Structures, paths and vibrations are on quicker settings (450 eV, coarser grids and softer datasets), and the values under energies are single points at 500 eV. At each minimum and top the next lower total moment was tried too. So was the next higher, if the free guest and the empty sheet have that much, if moments were opposed, or if the gap for turning a spin was under 1.2 eV. Where a low-lying state had two or more unpaired electrons on separate atoms, one start with those opposed was tried as well. The values of HSE06+D3(BJ), rev-vdW-DF2, RPBE+D3(0) are single points at those structures, from r²SCAN+rVV10's lowest spin state and any of another total within 0.4 eV, and not their own minima or saddles. D3 is added by the library dftd3, with no three-body term. Each value under energies includes the change that r²SCAN+rVV10 gave on a shifted 4×4 k-mesh. The periodic cell is neutral, with one guest, and the sheet free-standing, with no substrate or field. Spin is collinear, with no spin–orbit coupling. Energies are static, with no zero-point or thermal terms, except where they say so.", "search": "The learned potential PET-MAD-S 1.6 proposed the structures. It relaxed the gas from 36 random places and turns within the sheet, each at a fixed height and within 4.1 Å of the defect's middle, and from ten above it. From 1 of the lowest of those in which the gas and the sheet stayed whole, it pulled the gas out to both sides, which gave 1 whole way through. r²SCAN+rVV10 followed the lowest from end to end, by our own optimiser: each image was relaxed across the path, with a spring to its proposed place, and the saddles of any highest humps were then converged with no spring. A saddle's order was tested only in the gas's own vibrations. Minima were relaxed in r²SCAN+rVV10 with every atom free and the cell fixed. No way was tried on which the gas comes out in pieces or changes atoms with the sheet, and reactions weren't searched for, so a lower route or minimum may exist.", "lab_check": "This kind missed four of its five marks against measurements, in r²SCAN+rVV10, one of them only for want of two rates. The barriers out of bilayer silica's cage for Ar, Kr and Xe are 1% under, 11% over and 22% over those that we infer from release temperatures on Ru (Zhong et al., Adv. Funct. Mater. 29, 1806583), so their rise from Ar to Xe is 57% too steep. Ten wells on graphene are 19% deeper in all than values scaled from graphite's, and neon's twice as deep. Three wells' heights are within 4%. Of twelve measured limits on rates through perfect sheets, ten are met, and for two we have no rate. We found no measured barrier for a known vacancy, boundary or hole, so those are unchecked.", "known_errors": "The search can miss a lower path or minimum. Eight random cases were searched again, harder and from another seed: seven gave the same within 2 meV, and one a top 16% higher. In cells 1.8 times as large, three cases on graphene and h-BN had tops and wells within 7%. The other functionals are at the main one's lattice constant, so part of their spread is strain. In graphene and h-BN, RPBE gains about 0.8 eV for each Å by which the sheet's bonds lengthen in all, which can be most of a low barrier, and rev-vdW-DF2 a third of that. On the chalcogenides that turns the relaxations' noise into up to 0.01 eV, or all of helium's well. ", "definitions": "Energies count from the free, relaxed gas and the empty sheet, unless they say otherwise. The path runs from above the sheet to below it. A height is that of the gas's centre of mass over the sheet's middle plane, as that lies about the opening. A well is a minimum in which the gas is whole, and none of its atoms lies within 1.2 times their covalent radii's sum of one of the sheet's. A minimum that fails that test counts as bonded, but for a noble gas's. The energy that is simply called the well's is that of the lowest before the path's first hump, or where the faces are alike, of any deeper one after its last, whose mirror image would come first. One within the opening is any between the first and last humps, and can lie outside the sheet. The contacts are the shortest, and the tightest for the atoms' covalent radii, and needn't be whole shells. An element's widening is the mean move, away from the gas and within the sheet's plane, of its atom that is nearest to the gas and any up to 0.3 Å further.", "empty_sheet": {"cell": "C102O10", "lattice_constant_A": 2.456, "faces_are_alike": true, "widest_straight_channel_radius_to_the_nuclei_A": 3.94, "buckling_A": 0.0, "cell_moment_muB": 0, "about": "This is the lowest form that was found from starts near the plain cut. One whose atoms have hopped to other sites could be lower.", "largest_move_as_the_opening_relaxed_A": 0.09}, "free_gas": {"moment_muB": 0}, "outcome": "In r²SCAN+rVV10 the path's images show no hump of over 0.02 eV, so no saddle was climbed.", "energies": {"well_over_the_free_gas_eV": {"r²SCAN+rVV10": -0.111, "HSE06+D3(BJ)": -0.122, "rev-vdW-DF2": -0.105, "RPBE+D3(0)": -0.115}}, "agreement": {"well_over_the_free_gas": "The 4 functionals span 0.017 eV (15% of r²SCAN+rVV10's value), and agree on the sign."}, "well": {"height_A": 0.06, "from_the_axis_A": 0.72, "closest_contacts_A": ["Kr to O 3.72", "Kr to O 3.72", "Kr to O 3.73", "Kr to O 3.73"], "bader_charge_e": 0.0, "largest_move_of_a_sheet_atom_A": 0.0, "cell_moment_muB": 0}, "path": {"about": "In r²SCAN+rVV10 on the quicker settings and the coarser mesh, with the smearing's entropy. Here energies count from the first image, in which the gas is already near the sheet, at about -0.04 eV from the free gas. The images include the saddles that were climbed. The others are only roughly relaxed, on springs, and can lie a few per cent over those. Of two humps that mirror each other only one was climbed.", "images_height_A": [3.0, 2.46, 1.91, 1.36, 0.82, 0.27, -0.27, -0.82, -1.36, -1.91, -2.46, -3.0], "images_eV": [0.0, -0.01, -0.03, -0.05, -0.06, -0.06, -0.06, -0.06, -0.05, -0.03, -0.01, 0.0]}, "structures": {"about": "Cartesian positions in Å, from r²SCAN+rVV10, of the guest and then of 30 of the sheet's atoms about its way.", "cell": [[19.648, 0.0, 0.0], [-9.824, 17.016, 0.0], [0.0, 0.0, 14.0]], "empty": ["C -3.02 4.57 0.00", "O -1.75 3.91 0.00", "O 1.75 -3.91 0.00", "C 3.02 -4.57 0.00", "C -0.61 4.66 0.00", "O 0.53 3.90 0.00", "C -0.61 6.02 0.00", "C 4.23 -3.85 0.00", "O 4.25 -2.45 0.00", "O 4.26 0.44 0.00", "C 5.47 -0.33 0.00", "O 3.11 2.41 0.00", "C 4.34 1.80 0.00", "C 1.81 4.55 0.00", "C 3.03 3.84 0.00", "C 1.84 5.99 0.00", "C 5.45 -1.74 0.00", "C -4.27 -4.59 0.00", "C -5.52 -2.48 0.00", "C -5.47 0.33 0.00", "O -4.26 -0.44 0.00", "C -5.45 1.74 0.00", "C -3.03 -3.84 0.00", "C -1.81 -4.55 0.00", "C -4.34 -1.80 0.00", "O -3.11 -2.41 0.00", "O -4.25 2.45 0.00", "C -4.23 3.85 0.00", "O -0.53 -3.90 0.00", "C 0.61 -4.66 0.00"], "well": ["Kr -0.62 0.37 0.07", "C -3.02 4.57 0.00", "O -1.75 3.91 0.00", "O 1.75 -3.91 0.00", "C 3.02 -4.57 0.00", "C -0.61 4.66 0.00", "O 0.53 3.90 0.00", "C -0.61 6.02 0.00", "C 4.23 -3.85 0.00", "O 4.25 -2.45 0.00", "O 4.26 0.44 0.00", "C 5.47 -0.33 0.00", "O 3.11 2.41 0.00", "C 4.34 1.80 0.00", "C 1.81 4.55 0.00", "C 3.03 3.84 0.00", "C 1.84 5.99 0.00", "C 5.45 -1.74 0.00", "C -4.27 -4.59 0.00", "C -5.52 -2.48 0.00", "C -5.47 0.33 0.00", "O -4.26 -0.44 0.00", "C -5.45 1.74 0.00", "C -3.03 -3.84 0.00", "C -1.81 -4.55 0.00", "C -4.34 -1.80 0.00", "O -3.11 -2.41 0.00", "O -4.25 2.45 0.00", "C -4.23 3.85 0.00", "O -0.53 -3.90 0.00", "C 0.61 -4.66 0.00"]}, "run_times": ["r²SCAN+rVV10 relaxations of the perfect sheet's unit in VASP, at eight lattice constants (2 atoms): 292 s on 8 vCPUs (AMD EPYC).", "starting structures, relaxed by the learned potential PET-MAD-S 1.6, 2 runs (112 atoms): 82 to 288 s each on 4 vCPUs (AMD EPYC).", "r²SCAN+rVV10 relaxation in VASP, with any trials of other spin states, 6 runs (112 to 113 atoms): 4,240 to 12,838 s each on 16 vCPUs (AMD EPYC, Intel Xeon).", "a search for resting places and paths, by the learned potential PET-MAD-S 1.6 (113 atoms): 165 s on 8 vCPUs (Intel Xeon).", "r²SCAN+rVV10 relaxation of one image across its path, in VASP, 12 runs (113 atoms): 568 to 1,529 s each on 16 vCPUs (AMD EPYC, Intel Xeon).", "single points in VASP, with any trials of other spin states, by r²SCAN+rVV10, rev-vdW-DF2, RPBE+D3(0), 2 runs (112 to 113 atoms): 15,725 to 17,294 s each on 16 vCPUs (AMD EPYC, Intel Xeon).", "single points in VASP, with any trials of other spin states, by r²SCAN+rVV10, HSE06+D3(BJ), 2 runs (112 to 113 atoms): 8,677 to 11,651 s each on 32 vCPUs (AMD EPYC, Intel Xeon).", "single points in VASP, with any trials of other spin states, by r²SCAN+rVV10, rev-vdW-DF2, RPBE+D3(0) (1 atoms): 269 s on 8 vCPUs (Intel Xeon).", "single points in VASP, with any trials of other spin states, by r²SCAN+rVV10, HSE06+D3(BJ) (1 atoms): 159 s on 8 vCPUs (AMD EPYC).", "single points in VASP, with any trials of other spin states, by r²SCAN+rVV10 (1 atoms): 73 s on 8 vCPUs (AMD EPYC)."]}